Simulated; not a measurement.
{"formula": "LaYRu4P4", "space_group": "P4/mmm", "property": "Mössbauer parameters", "of": {"nucleus": "99Ru"}, "method": {"name": "r²SCAN", "program": "dft", "known_error": "In our tests its isomer shifts missed 11 measured ones by 0.06 mm/s on average, of a range of 1.9."}, "notes": ["The parameters are for atoms at rest. Velocities are for the γ ray of 89.4 keV. The coupling is eQVzz, for the excited level's tabulated quadrupole moment Q of +231 mb (Stone, IAEA, INDC(NDS)-0833, 2021).", "The isomer shift is against Ru metal, from the density at the nucleus by a straight line that is fitted to the measured shifts of 11 sites. Four of those are complex ions, which we calculated in salts of our own choice. We haven't compared this nucleus's calculated couplings with measured ones."], "structure": {"cell": {"a": 4.028, "c": 10.289}, "sites": [["La", "1a", 0, 0, 0], ["Y", "1d", 0.5, 0.5, 0.5], ["Ru", "4i", 0, 0.5, 0.2688], ["P", "2g", 0, 0, 0.3807], ["P", "2h", 0.5, 0.5, 0.1544]], "relaxed_in": "r²SCAN", "starting_structure": "a guess, made by putting other elements into another crystal's structure, and relaxing or resizing it with learned potentials"}, "values": {"sites": {"Ru": {"isomer_shift_mm_per_s": -0.42, "quadrupole_coupling_mm_per_s": 0.13, "Vzz_1e21_V_per_m2": 1.74, "asymmetry": 0.63, "Vzz_axis": "along c"}}}, "ground_state": {"method": "r²SCAN", "program": "dft", "energy_above_hull_meV_per_atom": 0, "magnetic_order": "none"}, "notes_on_the_results": {"notes": ["By Löwdin's projections, Ru's d orbitals hold 7.52 electrons, and dxy + dx²−y² − (dxz + dyz)/2 − dz² is −0.18, with z along the axis of Vzz. These counts move charge from anions to cations, so they compare only between sites with like neighbours, and to about 0.03 electron. A positive imbalance makes Vzz more positive, but uneven p orbitals, which aren't counted, often outweigh it."]}, "run_times": {"this_property": ["r²SCAN single point with electric field gradients (10 atoms, 2,400 k-points): 13 s on 16 vCPUs (AMD EPYC).", "r²SCAN single point with electric field gradients (10 atoms, 1,152 k-points): 26 s on 4 vCPUs (AMD EPYC).", "r²SCAN single point (10 atoms, 576 k-points): 20 s on 4 vCPUs (AMD EPYC).", "Together these used 6.5 vCPU-minutes."]}}